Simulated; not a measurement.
{"formula": "In2RuI8", "space_group": "C2/m", "property": "orbital make-up of the electronic states", "method": {"name": "r²SCAN+rVV10, with Löwdin's projections of the states", "program": "our DFT code", "known_error": "In our tests on 61 crystals, our DFT code and VASP agreed within 0.05 eV on a centre and 1 point on a share nine times in ten, but another choice of orbitals often changes a share by 10 to 60% of itself, and typically moves a centre by 0.1 eV, or by 0.3 for an early metal's d and 0.7 for a metal's p."}, "notes": ["Our DFT code projects the states on free atoms' orbitals, made orthogonal by Löwdin's method, and our own script averages over energy, so counts and shares are approximate.", "A shell's centre is the mean energy of the middle 80% of its filled states, over all its element's atoms, and its marks are the means around their 10% and 90% points. Its count includes its share of the bonds, so a formally empty shell has one too.", "Energies are from the valence-band top, and states are counted down to −12 eV, or −17 for In 5s, In 5p and I 5p. A shell may have gaps between its marks, so its centre is a mean and needn't be a level. Weight in a distant band can pull a mark far out, and the centre too.", "The shares of the highest filled and the lowest empty state are means over any states that are degenerate with them. Those within 0.3 eV can differ, since a flatter band nearby can outweigh that state.", "The rest of the states lies in shells that aren't named, such as most elements' outer s, or in no orbital, as between the atoms. Most metals' empty p shells aren't projected on, so their neighbours' counts and shares take in part of that weight.", "These states are calculated without spin–orbit coupling, which would split I 5p and In 5p.", "The remaining notes are on the crystal's structure and ground state.", "The gap of a halide in r²SCAN+rVV10 is typically 25 to 35% too narrow, by our tests."], "caution": "The crystal's structure or ground state is in some doubt; see the notes after the results.", "structure": {"cell": {"a": 14.9, "b": 8.087, "c": 7.114, "beta": 90.18}, "sites": [["In", "4i", 0.1561, 0, 0.5561], ["Ru", "2a", 0, 0, 0], ["I", "4i", 0.1631, 0, 0.1681], ["I", "4i", 0.3311, 0, 0.6616], ["I", "8j", 0.0616, 0.2367, 0.7652]], "relaxed_in": "r²SCAN+rVV10", "starting_structure": "a calculated one from the Alexandria database"}, "values": {"filled_shells": {"In 5s": {"electrons_per_atom": 1.1, "centre_eV": -6.39, "lower_mark_eV": -12.4, "upper_mark_eV": -3.0}, "In 5p": {"electrons_per_atom": 1.6, "centre_eV": null, "lower_mark_eV": null, "upper_mark_eV": -2.0}, "Ru 4d": {"electrons_per_atom": 7.3, "centre_eV": -1.46, "lower_mark_eV": -3.9, "upper_mark_eV": -0.1}, "I 5p": {"electrons_per_atom": 5.1, "centre_eV": -2.63, "lower_mark_eV": -4.6, "upper_mark_eV": -1.2}}, "shares_within_0.3_eV_of_the_valence_band_top_percent": {"Ru 4d": 69, "I 5p": 29, "In 5p": 1, "the rest": 1}, "shares_within_0.3_eV_of_the_conduction_band_bottom_percent": {"I 5p": 45, "In 5s": 36, "Ru 4d": 10, "In 5p": 1, "the rest": 7}, "shares_of_the_highest_filled_state_percent": {"Ru 4d": 67, "I 5p": 31, "In 5p": 1, "the rest": 1}, "shares_of_the_lowest_empty_state_percent": {"I 5p": 45, "In 5s": 40, "Ru 4d": 7, "In 5p": 1, "the rest": 8}}, "ground_state": {"method": "r²SCAN+rVV10", "program": "our DFT code", "energy_above_hull_meV_per_atom": 48, "magnetic_order": "none"}, "notes_on_the_results": {"notes": ["Part of In 5p lies far down, among the s bands, which pull its lower mark down to −13.0 eV, and can pull its centre too, which comes out at −5.80 eV, so neither is given as a value.", "The remaining notes are on the crystal's structure and ground state.", "The crystal's relaxation moved far from the starting structure."]}, "run_times": {"this_property": ["Our DFT code, r²SCAN+rVV10 single point with density of states (11 atoms, 4×4×4 k-mesh, 8×8×8 k-mesh for the density of states): 1.9 min on 16 vCPUs (Intel Xeon)."]}}